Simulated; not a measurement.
{"formula": "BN2H7", "space_group": "Pbcn", "property": "spin–orbit splittings at the band edges", "method": {"name": "r²SCAN with spin–orbit coupling", "program": "dft", "known_error": "In our tests on 11 semiconductors with no atom heavier than tellurium, r²SCAN's split-off energies were typically 5% under the measured ones (in Carrier and Wei, arXiv:cond-mat/0403409), while its gaps are usually too narrow, and its spin splittings have had only one test against measurement (Sakano et al., arXiv:1205.3005)."}, "notes": ["The bands, and so the gap, were made self-consistent with spin–orbit coupling, with no atom moved.", "The crystal has an inversion, which with time reversal keeps every level twofold, so no band's spins are split.", "Coordinates of k are in the reciprocal axes of the conventional cell.", "The remaining notes are on the crystal's structure and ground state.", "In a crystal of molecules, the gap in r²SCAN+rVV10 was typically 35 to 45% narrower than by G₀W₀ in our tests."], "structure": {"cell": {"a": 12.808, "b": 4.861, "c": 9.343}, "sites": [["B", "8d", 0.108, 0.1253, 0.1013], ["N", "8d", 0.1379, 0.1169, 0.9372], ["N", "8d", 0.1562, 0.3883, 0.8792], ["H", "8d", 0.035, 0.2848, 0.114], ["H", "8d", 0.0802, 0.0206, 0.88], ["H", "8d", 0.0824, 0.1084, 0.6338], ["H", "8d", 0.0928, 0.5031, 0.9075], ["H", "8d", 0.155, 0.3729, 0.7703], ["H", "8d", 0.1833, 0.204, 0.1683], ["H", "8d", 0.2077, 0.011, 0.9218]], "relaxed_in": "r²SCAN+rVV10", "starting_structure": "a measured one from the Crystallography Open Database"}, "values": {"r²SCAN_gap_without_the_coupling_eV": 6.27, "r²SCAN_gap_with_the_coupling_eV": 6.27, "valence_top_at": "near k = (0, 0.08, 0)", "conduction_bottom_at": "Γ", "valence_spin_splitting_meV": 0, "valence_spin_splitting_coefficient_α_eV_Å": 0, "conduction_spin_splitting_meV": 0, "conduction_spin_splitting_coefficient_α_eV_Å": 0}, "ground_state": {"method": "r²SCAN+rVV10", "program": "dft", "energy_above_hull_meV_per_atom": 247, "magnetic_order": "none"}, "notes_on_the_results": {"notes": ["Without the coupling, neither edge is a threefold level that lies clear of the other bands, so no split-off energy is given.", "The remaining notes are on the crystal's structure and ground state.", "Its volume ends 7% smaller than in the measured structure from which it began. The calculation leaves out thermal and zero-point expansion."]}, "run_times": {"this_property": ["r²SCAN single point, 2 runs (80 atoms): 7 s (16 k-points) and 14 s (72 k-points) on 16 vCPUs (Intel Xeon).", "r²SCAN single point with band energies, 2 runs (80 atoms, 16 k-points): 9 s (bands at 5 k-points) and 18 s (bands at 58 k-points) on 16 vCPUs (Intel Xeon).", "r²SCAN+SOC single point with band energies (80 atoms, 16 k-points, with a search for the band edges over many further k-points): 15 s on 16 vCPUs (AMD EPYC).", "Together these used 17 vCPU-minutes."]}}